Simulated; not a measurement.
{"formula": "Rh5InAl4", "space_group": "P4/mmm", "property": "plasma frequency and Fermi velocity", "method": {"name": "r²SCAN", "program": "The DFT code and BoltzTraP2 26.3.1", "known_error": "In our tests on 28 metals, its plasma frequencies missed the measured ones by 13% in the median and were mostly too high, most of all in the magnets Fe and FeSn, at 1.7 and 2.6 times the measured."}, "notes": ["BoltzTraP2 interpolated the bands from 366 irreducible k-points. The sums over the Fermi surface are at 300 K, without spin–orbit coupling. The plasma frequency is Drude's, unscreened. All electrons are taken to have one mean free path λ, which isn't calculated. Correlations that make electrons heavier are left out."], "values": {"plasma_frequency_eV": 4.61, "rms_fermi_velocity_1e5_m_per_s": 6.66, "resistivity_times_mean_free_path_1e-16_ohm_m2": 18.3, "lowest_plasma_frequency_eV": 4.51, "highest_plasma_frequency_eV": 4.66, "resistivity_times_mean_free_path_along_best_axis_1e-16_ohm_m2": 16.7, "resistivity_times_mean_free_path_along_worst_axis_1e-16_ohm_m2": 19.2}, "structure": {"cell": {"a": 2.971, "c": 15.715}, "sites": [["Rh", "1a", 0, 0, 0], ["Rh", "2g", 0, 0, 0.1892], ["Rh", "2g", 0, 0, 0.3791], ["In", "1d", 0.5, 0.5, 0.5], ["Al", "2h", 0.5, 0.5, 0.0958], ["Al", "2h", 0.5, 0.5, 0.2881]], "relaxed_in": "r²SCAN", "starting_structure": "a calculated one from the Alexandria database"}, "ground_state": {"method": "r²SCAN", "program": "dft", "energy_above_hull_meV_per_atom": 4, "magnetic_order": "none"}, "notes_on_the_results": {"notes": ["The plasma frequency is 4.66 eV in the ab plane and 4.51 along c, with a root mean square of 4.61. On their own k-mesh, these sums have 0.25 states per eV and atom at the Fermi level.", "The resistivity times λ is 19.2 × 10⁻¹⁶ Ω m² in the ab plane and 16.7 along c, with a harmonic mean of 18.3."]}, "run_times": {"this_property": ["r²SCAN single point with band energies (10 atoms, 507 k-points, bands at 63 k-points): 19 s on 4 vCPUs (AMD EPYC).", "r²SCAN single point with band energies, 4 runs (10 atoms, 507 k-points): from 9 s (bands at 156 k-points) to 14 s (bands at 320 k-points) on 16 vCPUs (AMD EPYC), summing to 48 s.", "BoltzTraP2, band interpolation and Boltzmann transport, 3 runs (10 atoms): from 12 s (10 bands, 63 irreducible k-points) to 14 s (11 bands, 366 irreducible k-points) on 4 vCPUs (Intel Xeon), summing to 39 s.", "Together these used 17 vCPU-minutes."]}}